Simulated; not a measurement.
{"formula": "CuZnGa", "space_group": "Pnma", "property": "electric field gradients and quadrupole couplings", "method": {"name": "r²SCAN", "program": "dft", "known_error": "In our tests on 74 crystals, 83 quadrupole couplings of various elements lay typically 10% from the measured ones, and within 25% four times in five, though small ones can be far off."}, "notes": ["The gradients are for atoms at rest. Vzz is the tensor's principal value of largest size. A coupling is the size of eQVzz/h, for the isotope's tabulated quadrupole moment Q (Stone, IAEA, INDC(NDS)-0833, 2021)."], "caution": "Some of these results are doubtful; see the notes after them.", "values": {"sites": {"Cu": {"Vzz_1e21_V_per_m2": -1.17, "asymmetry": 0.77, "Vzz_axis": "at 26° to its shortest bond (to Ga)", "isotope": "63Cu", "quadrupole_coupling_size_MHz": 6.22, "highest_NQR_line_MHz": 3.4}, "Zn": {"Vzz_1e21_V_per_m2": -5.17, "asymmetry": 0.36, "isotope": "67Zn", "quadrupole_coupling_size_MHz": 15.2, "highest_NQR_line_MHz": 4.46}, "Ga": {"Vzz_1e21_V_per_m2": -7.71, "asymmetry": 0.39, "isotope": "69Ga", "quadrupole_coupling_size_MHz": 31.9, "highest_NQR_line_MHz": 16.3}}}, "structure": {"cell": {"a": 7.888, "b": 3.774, "c": 6.025}, "sites": [["Cu", "4c", 0.1085, 0.25, 0.0019], ["Zn", "4c", 0.3826, 0.25, 0.7957], ["Ga", "4c", 0.3691, 0.25, 0.2235]], "relaxed_in": "r²SCAN", "starting_structure": "a calculated one from the Alexandria database"}, "ground_state": {"method": "r²SCAN", "program": "dft", "energy_above_hull_meV_per_atom": 42, "magnetic_order": "none"}, "notes_on_the_results": {"notes": ["At Cu, a coarser mesh of k-points changes the gradient by 14%.", "By Löwdin's projections, Cu's d orbitals hold 9.74 electrons, and dxy + dx²−y² − (dxz + dyz)/2 − dz² is 0.00, with z along the axis of Vzz. These counts move charge from anions to cations, so they compare only between sites with like neighbours, and to about 0.03 electron. A positive imbalance makes Vzz more positive, but uneven p orbitals, which aren't counted, often outweigh it.", "At Zn and Ga, a coarser mesh of k-points may change the gradient by up to a quarter, or by 0.04 × 10²¹ V/m² where it is small."]}, "run_times": {"this_property": ["r²SCAN single point with electric field gradients (12 atoms, 1,040 k-points): 22 s on 16 vCPUs (Intel Xeon).", "r²SCAN single point with electric field gradients (12 atoms, 500 k-points): 32 s on 4 vCPUs (AMD EPYC).", "r²SCAN single point (12 atoms, 500 k-points): 47 s on 4 vCPUs (AMD EPYC).", "Together these used 11 vCPU-minutes."]}}